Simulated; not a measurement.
{"formula": "Rb6MnSe4", "space_group": "P6_3mc", "property": "relaxed structure and formation energy", "method": {"name": "r²SCAN+rVV10", "program": "dft"}, "notes": ["A learned potential took the relaxation's first steps, and DFT finished it. No distortion of lower symmetry was looked for, except any that an order of spins or orbitals brings, so the crystal may be unstable against one.", "The hull is built from a list of measured and predicted phases of these elements, in the same method. Most of those were relaxed by a learned potential and then loosely by DFT, which in a few left the potential's cell as it was.", "In our tests the cohesive energies of 22 transition metals missed by 0.4 eV per atom on average, and a compound carries its elements' errors in proportion.", "A label such as Rb1 counts that element's sites, in the structure's order.", "The formation energy is relative to bcc Rb, antiferromagnetic δ-Mn (lower in r²SCAN+rVV10 than its usual form) and trigonal Se.", "Our list of phases has no other structure of this formula, so none was compared.", "Its gap is called direct or indirect in the zone of the magnetic cell, which is twice as large as the crystal's primitive cell and folds its bands.", "Without a U, the gap in r²SCAN+rVV10 of a compound with moments on an open d shell can be several times too narrow.", "r²SCAN+rVV10 can choose the wrong magnetic order, or give one to a crystal that really has none."], "structure": {"cell": {"a": 10.58, "c": 8.166}, "sites": [["Rb", "6c", 0.147, 0.853, 0], ["Rb", "6c", 0.4728, 0.5272, 0.3158], ["Mn", "2b", "1/3", "2/3", 0.7007], ["Se", "2b", "1/3", "2/3", 0.0176], ["Se", "6c", 0.1986, 0.8014, 0.6036]], "relaxed_in": "r²SCAN+rVV10", "before_relaxation": {"source": "a guess, made by putting other elements into another crystal's structure, and relaxing or resizing it with learned potentials", "space_group": "P6_3mc", "cell": {"a": 10.688, "c": 8.319}, "sites": [["Rb", "6c", 0.1476, 0.8524, 0], ["Rb", "6c", 0.4714, 0.5286, 0.3242], ["Mn", "2b", "1/3", "2/3", 0.71], ["Se", "2b", "1/3", "2/3", 0.0248], ["Se", "6c", 0.1985, 0.8015, 0.6117]]}}, "values": {"formation_energy_eV_per_atom": -1.285, "energy_above_hull_meV_per_atom": 0, "cohesive_energy_eV_per_atom": 3.04, "band_gap_eV": 1.59, "gap_is_direct": false, "least_direct_gap_eV": 1.6, "density_g_per_cm3": 3.71, "volume_Å3_per_atom": 35.98, "magnetic_order": "antiferromagnetic", "kind_of_order_is_decided_in_this_method": true, "net_moment_μB_per_formula_unit": 0.0, "dimensions_of_bonding": 3, "is_polar": true, "nearest_neighbours_Å": {"Mn–Se": 2.59, "Rb–Se": 3.37}, "neighbours": {"Rb1": "4 Se (1 at 3.37, 2 at 3.38 and 1 at 3.42 Å) [RbSe₄, with angles of 76, 104, 108 and 138°]", "Rb2": "6 Se at 3.44 to 3.92 Å, 1 Mn at 3.67 Å and 2 Rb at 3.80 Å [RbSe₆ octahedron, uneven bonds, angles 68 to 102°]", "Mn": "4 Se at 2.59 Å [MnSe₄ tetrahedron]", "Se1": "1 Mn at 2.59 Å and 9 Rb (3 at 3.42, 3 at 3.53 and 3 at 3.92 Å)", "Se2": "1 Mn at 2.59 Å and 7 Rb at 3.37 to 3.60 Å"}, "lowest_mixture_of_other_formulas": [{"formula": "Rb2Se", "space_group": "Pnma", "share_of_atoms": 0.545, "formation_energy_eV_per_atom": -1.264, "structure_is_by_analogy": true}, {"formula": "Rb2MnSe2", "space_group": "Ibam", "share_of_atoms": 0.455, "formation_energy_eV_per_atom": -1.282, "structure_is_from": "the Materials Project"}], "energy_above_that_mixture_meV_per_atom": -13}, "notes_on_the_results": {"notes": ["The Rb₂Se in the mixture lies 3 meV per atom below a measured form, which is in space group Fm-3m (COD 1535077).", "The relaxed crystal is itself among the listed phases, one built by analogy with a form of K₆MnSe₄.", "The spins lie 7.3 Å or more apart and hardly couple, so they would be paramagnetic at all but the lowest temperatures."], "on_the_method": {"known_error": "On compounds with a large volume per atom in our tests, it missed measured formation enthalpies by 0.06 eV per atom and volumes by 1.7% on average. Its competing phases and elements may have used any of our builds. Put on one zero, their energies agreed within 0.13 meV per atom in nine of ten, but about one magnetic run in fifty ended in another state."}}, "run_times": {"relaxation_and_ground_state": ["The learned potential PET-OMat, first guess at the structure, which DFT may not use (22 atoms): 6 s on 4 vCPUs (AMD EPYC).", "r²SCAN+rVV10 single point, 4 runs (spin-polarised): from 9 s (44 atoms, 6 k-points, light settings) to 40 s (44 atoms, 8 k-points, light settings) on 16 vCPUs, summing to 89 s.", "r²SCAN+rVV10 single point, 3 runs (22 atoms, spin-polarised, light settings): from 41 s (12 k-points) to 58 s (16 k-points) on 4 vCPUs (Intel Xeon), summing to 2.4 min.", "r²SCAN+rVV10 relaxation, 3 runs (spin-polarised): from 45 s (22 atoms, 3×3×3 k-mesh, 5 steps) to 50 s (22 atoms, 80 k-points, 2 steps) on 16 vCPUs, summing to 2.4 min.", "r²SCAN+rVV10 single point with band energies, 2 runs (44 atoms, 40 k-points, spin-polarised): 1.8 min (bands at 33 k-points) and 5.4 min (bands at 15 k-points) on 16 vCPUs.", "Together these used 3.1 vCPU-hours."]}}